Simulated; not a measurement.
{"formula": "CaZn(AsO4)F", "space_group": "C2/c", "property": "effective masses", "method": {"name": "r²SCAN without spin–orbit coupling or phonons, as the bare bands' conductivity masses, averaged over each edge's carriers at 300 K", "program": "The DFT code and BoltzTraP2 26.3.1", "known_error": "We have no test on bands as narrow as its holes', whose masses depend strongly on the functional, and whose real carriers often hop as small polarons, while in our tests the electrons' masses of 12 semiconductors were 8% off HSE06's."}, "notes": ["A carrier's mass is the harmonic mean over directions.", "The distance to the next band is the least at one k-point, among the states within 0.1 eV of the edge.", "Coordinates of k are in the reciprocal axes of the conventional cell.", "The remaining notes are on the crystal's structure and ground state.", "The gap in r²SCAN is typically 20 to 30% too narrow, by our tests."], "structure": {"cell": {"a": 6.704, "b": 9.008, "c": 7.139, "beta": 113.96}, "sites": [["Ca", "4e", 0, 0.3359, 0.25], ["Zn", "4a", 0, 0, 0], ["As", "4e", 0, 0.6801, 0.25], ["O", "8f", 0.1165, 0.2155, 0.6241], ["O", "8f", 0.1771, 0.4369, 0.9255], ["F", "4e", 0, 0.0888, 0.25]], "relaxed_in": "r²SCAN", "starting_structure": "a calculated one from the Open Quantum Materials Database"}, "values": {"electron_mass_mₑ": 0.43, "electron_masses_by_direction_mₑ": {"at 13° from [101]": 0.46, "across that direction": 0.42}, "electron_density_of_states_mass_mₑ": 0.43, "effective_density_of_conduction_states_at_300_K_per_cm3": 7e+18, "conduction_bottom_at": "Γ", "distance_to_the_next_conduction_band_eV": 1.83, "hole_mass_mₑ": 3.4, "hole_masses_by_direction_mₑ": {"at 3° from a": 1.6, "along b": 6.2, "at 3° from the normal to the ab plane": 8.8}, "hole_density_of_states_mass_mₑ": 6.4, "effective_density_of_valence_states_at_300_K_per_cm3": 4.1e+20, "valence_top_at": "near k = (0.4, 0, −0.39)", "distance_to_the_next_valence_band_eV": 0.03}, "ground_state": {"method": "r²SCAN", "program": "dft", "energy_above_hull_meV_per_atom": 11, "magnetic_order": "none"}, "run_times": {"this_property": ["r²SCAN single point with band energies, 5 runs (16 atoms, 48 k-points): from 9 s (bands at 86 k-points) to 20 s (bands at 320 k-points) on 16 vCPUs (AMD EPYC), summing to 68 s.", "r²SCAN single point with band energies (16 atoms, 48 k-points, bands at 1 k-point): 10 s on 4 vCPUs (AMD EPYC).", "BoltzTraP2, band interpolation and Boltzmann transport (16 atoms, 5 bands, 599 irreducible k-points): 10 s on 4 vCPUs (AMD EPYC).", "Together these used 19 vCPU-minutes."]}}